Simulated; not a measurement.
{"formula": "Sr2CaWO6", "space_group": "P2_1/c", "property": "Seebeck coefficient against doping and temperature", "of": {"carriers": "holes"}, "method": {"name": "Boltzmann equation at a constant relaxation time, on HSE06's bands with spin–orbit coupling, as our own script fitted them to its levels and r²SCAN's", "program": "The DFT code and BoltzTraP2 26.3.1", "known_error": "In our only tests with gaps over 1 eV in r²SCAN, on three oxides and TiCoSb, whose gaps reach 2.2 eV, it fell short of all 14 measured coefficients, typically by a third. Our checks add no k-points between the lines that a note describes, so a value can occasionally be off by several times what they show, above all where many bands cross near an edge, as in a supercell."}, "notes": ["Each mass is that of one parabolic band with as many holes and the same conductivity or Seebeck coefficient.", "The values without an axis are for grains of all orientations side by side. In so low a symmetry the axes are the conductivity's principal ones, which are found anew at each doping and temperature.", "While one sign of carrier conducts, the coefficient depends on how the relaxation time changes with energy, and not on its length. The second set of values has scattering in proportion to the density of states, which in doped crystals missed measurements by more, nearly always falling short, and sometimes had the wrong sign.", "Doping only moves the Fermi level in the static crystal's bands, which is crude at 10²¹ per cm³. Phonon drag and polarons are left out, and whether the crystal can be so doped or so heated isn't calculated.", "The remaining notes are on the crystal's structure and ground state.", "In a wide-gap oxide of Ti, V, Nb, Ta, Mo or W, the gap in r²SCAN is typically 0 to 15% below the measured edge of absorption, by our tests."], "caution": "Some of these results are doubtful; see the notes after them.", "values": {"net_doping_per_cm3": [1e+18, 1e+19, 1e+20, 1e+21], "seebeck_coefficient_microvolt_per_K": {"300 K": [827, 628, 430, 230], "600 K": [873, 674, 476, 277], "900 K": [909, 710, 512, 314]}, "seebeck_coefficient_with_scattering_by_density_of_states_microvolt_per_K": {"300 K": [840, 641, 443, 250], "600 K": [888, 690, 491, 292], "900 K": [916, 717, 519, 320]}, "seebeck_coefficient_by_axis_microvolt_per_K": {"best conducting": {"300 K": [814, 616, 417, 218], "600 K": [855, 657, 458, 259], "900 K": [919, 721, 522, 324]}, "second": {"300 K": [843, 645, 446, 247], "600 K": [887, 688, 490, 291], "900 K": [891, 693, 494, 296]}, "third": {"300 K": [828, 630, 431, 231], "600 K": [881, 683, 484, 286], "900 K": [918, 720, 521, 323]}}, "conductivity_over_relaxation_time_1e18_per_ohm_m_s": {"300 K": [0.0026, 0.026, 0.26, 2.5], "600 K": [0.0019, 0.019, 0.19, 1.8], "900 K": [0.0016, 0.016, 0.16, 1.6]}, "conductivity_over_relaxation_time_by_axis_1e18_per_ohm_m_s": {"best conducting": {"300 K": [0.0035, 0.035, 0.34, 3.2], "600 K": [0.0022, 0.022, 0.22, 2.1], "900 K": [0.0018, 0.018, 0.18, 1.8]}, "second": {"300 K": [0.0025, 0.025, 0.25, 2.4], "600 K": [0.002, 0.02, 0.2, 2.0], "900 K": [0.0017, 0.017, 0.17, 1.7]}, "third": {"300 K": [0.0019, 0.019, 0.19, 1.8], "600 K": [0.0015, 0.015, 0.14, 1.4], "900 K": [0.0013, 0.013, 0.13, 1.3]}}, "fermi_level_below_the_valence_band_top_eV": {"300 K": [-0.2, -0.14, -0.08, -0.02], "600 K": [-0.44, -0.32, -0.2, -0.08], "900 K": [-0.69, -0.52, -0.34, -0.15]}, "conductivity_mass_in_electron_masses": {"300 K": [11, 11, 11, 11], "600 K": [15, 15, 15, 15], "900 K": [17, 17, 17, 18]}, "seebeck_mass_in_electron_masses": {"300 K": [13, 13, 13, 12], "600 K": [9.4, 9.4, 9.4, 9.1], "900 K": [8.3, 8.3, 8.3, 8.2]}, "highest_power_factor_over_relaxation_time_1e10_W_per_m_K2_s": {"300 K": 13, "600 K": 14, "900 K": 16}, "doping_at_that_power_factor_per_cm3": {"300 K": 1e+21, "600 K": 1e+21, "900 K": 1e+21}, "seebeck_coefficient_at_that_power_factor_microvolt_per_K": {"300 K": 230, "600 K": 277, "900 K": 314}, "gap_of_these_bands_eV": 4.61}, "structure": {"cell": {"a": 5.759, "b": 5.876, "c": 10.026, "beta": 125.22}, "sites": [["Sr", "4e", 0.2391, 0.0426, 0.7485], ["Ca", "2a", 0, 0, 0], ["W", "2d", 0.5, 0, 0.5], ["O", "4e", 0.1918, 0.1874, 0.4602], ["O", "4e", 0.2691, 0.7325, 0.4524], ["O", "4e", 0.3557, 0.0271, 0.2733]], "relaxed_in": "r²SCAN", "starting_structure": "a measured one from the Crystallography Open Database"}, "ground_state": {"method": "r²SCAN", "program": "dft", "energy_above_hull_meV_per_atom": 0, "magnetic_order": "none"}, "notes_on_the_results": {"notes": ["The holes are so heavy that they may hop rather than move in bands, which the calculation assumes.", "The bands are r²SCAN's, corrected by a fit to HSE06's own levels at 38 k-points. Near the edges the fit misses a point that is left out of it by about 3 meV, on average.", "The bands have a gap of 4.61 eV, against a gap of 3.55 eV in r²SCAN with spin–orbit coupling.", "Within 0.3 eV of their top, the valence bands have maxima at the zone-boundary point k = (0.5, 0, −1) (one valley), at the zone-boundary point k = (0, 0.5, 0.5) (one valley, shared by 2 bands, 0.01 eV lower), at a point near k = (0.29, 0, −0.44) (2 valleys, 0.08 eV lower), at a point near k = (0.33, 0, −0.77) (2 valleys, 0.17 eV lower) and further off at other points. Here k is in the reciprocal axes of the conventional cell. Valleys with a barrier of under 15 meV between them count as one. Where two bands cross, the interpolation can make the crossing look like a valley.", "The sums count the calculated bands' states within 1.2 eV of the band edges, with BoltzTraP2's limit on the Fermi function's argument (fd._FD_XMAX) set to 60. For the second set, our script finds the mean squared velocity at each energy in bins of 0.005 meV, on up to eight randomly shifted k-meshes.", "BoltzTraP2 interpolated the bands from 593 k-points that symmetry leaves distinct, and misses further points near the edges by about 1 meV. The crystal's lattice planes lie up to 8.2 Å apart, so each k-point near a band edge was put on a line of 12 across the zone, at right angles to those planes. As a check, the sums were repeated with lines of half as many, and with a Fourier series that is smoother from one line to the next, each time with other random shifts. That changes the given tables of Seebeck coefficients and conductivities by 4% or less, with a coefficient's size taken as at least 86 μV/K and at most 500.", "The highest power factor is sought among the dopings of 10¹⁷ to 10²¹ per cm³ that give the coefficient the carriers' own sign, and leave the Fermi level within 0.5 eV of the gap. At 300, 600 and 900 K it is still rising at one of those limits."]}, "run_times": {"this_property": ["r²SCAN+SOC single point with band energies, 5 runs (20 atoms, 36 k-points): from 9 s (bands at 8 k-points) to 49 s (bands at 77 k-points) on 16 vCPUs (AMD EPYC), summing to 2.7 min.", "Gaussian-process model of a hybrid's correction to the bands, 3 runs: 1 to 2 s each on 4 vCPUs (Intel Xeon), summing to 5 s.", "HSE06+SOC single point with band energies, 3 runs (20 atoms, 18 k-points, light settings): from 69 s (bands at 9 k-points) to 85 s (bands at 12 k-points) on 32 vCPUs (AMD EPYC), summing to 3.9 min.", "r²SCAN+SOC single point with band energies, 5 runs (20 atoms, 36 k-points): from 1.8 min (bands at 84 k-points) to 2.9 min (bands at 83 k-points) on 16 vCPUs (Intel Xeon), summing to 11 min.", "BoltzTraP2, band interpolation and Boltzmann transport, 3 runs (20 atoms, 23 bands): from 30 s to 36 s (both of those: 593 irreducible k-points) on 4 vCPUs (AMD EPYC), summing to 1.7 min.", "BoltzTraP2, band interpolation and search for valleys (20 atoms, 23 bands, 181 irreducible k-points): 4 s on 4 vCPUs (AMD EPYC).", "Together these used 5.8 vCPU-hours."]}}